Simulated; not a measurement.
{"formula": "Mg3In4Sn", "space_group": "C2/m", "property": "electric field gradients and quadrupole couplings", "method": {"name": "r²SCAN", "program": "dft", "known_error": "In our tests on 74 crystals, 83 quadrupole couplings of various elements lay typically 10% from the measured ones, and within 25% four times in five, though small ones can be far off."}, "notes": ["The gradients are for atoms at rest. Vzz is the tensor's principal value of largest size. A coupling is the size of eQVzz/h, for the isotope's tabulated quadrupole moment Q (Stone, IAEA, INDC(NDS)-0833, 2021). A site's number counts its element's sites in the structure's order.", "Spin–orbit coupling is left out, which can move the gradients at and beside In and Sn. In our tests it moved some heavy elements' by next to nothing, and Bi's in Bi₂Se₃ by over half."], "caution": "Some of these results are doubtful; see the notes after them.", "structure": {"cell": {"a": 21.103, "b": 3.324, "c": 5.431, "beta": 92.8}, "sites": [["Mg", "2a", 0, 0, 0], ["Mg", "4i", 0.1245, 0, 0.3965], ["In", "4i", 0.251, 0, 0.7458], ["In", "4i", 0.3764, 0, 0.0999], ["Sn", "2d", 0, 0.5, 0.5]], "relaxed_in": "r²SCAN", "starting_structure": "a calculated one from the Alexandria database"}, "values": {"sites": {"Mg1": {"Vzz_1e21_V_per_m2": -0.13, "asymmetry": 0.93, "isotope": "25Mg", "quadrupole_coupling_size_MHz": 0.618, "highest_NQR_line_MHz": 0.165}, "Mg2": {"Vzz_1e21_V_per_m2": 0.18, "asymmetry": 0.21, "isotope": "25Mg", "quadrupole_coupling_size_MHz": 0.843, "highest_NQR_line_MHz": 0.251}, "In1": {"Vzz_1e21_V_per_m2": -3.06, "asymmetry": 0.85, "Vzz_axis": "at 72° to its shortest bond (to In)", "isotope": "115In", "quadrupole_coupling_size_MHz": 57.2, "highest_NQR_line_MHz": 8.95}, "In2": {"Vzz_1e21_V_per_m2": -4.9, "asymmetry": 0.38, "Vzz_axis": "at 34° to its shortest bond (to Mg)", "isotope": "115In", "quadrupole_coupling_size_MHz": 91.5, "highest_NQR_line_MHz": 15.1}, "Sn": {"Vzz_1e21_V_per_m2": -9.23, "asymmetry": 0.07}}}, "ground_state": {"method": "r²SCAN", "program": "dft", "energy_above_hull_meV_per_atom": 63, "magnetic_order": "none"}, "notes_on_the_results": {"notes": ["At In1, a coarser mesh of k-points changes the gradient by 7%.", "At In2, a coarser mesh of k-points changes the gradient by 8%.", "By Löwdin's projections, In1's p orbital along the axis of Vzz holds 0.78 electrons, and the two across it 0.65 each on average; In2's p orbital along the axis of Vzz holds 0.98 electrons, and the two across it 0.75 each on average. These counts move charge from anions to cations, so they compare only between sites with like neighbours, and to about 0.03 electron. In our tests such counts followed large changes of a gradient, but not always those of about 10%.", "At Mg1, Mg2 and Sn, a coarser mesh of k-points may change the gradient by up to a quarter, or by 0.04 × 10²¹ V/m² where it is small.", "Where the asymmetry is near 1, Vzz's sign and axis say little."]}, "run_times": {"this_property": ["r²SCAN single point with electric field gradients, 2 runs (8 atoms): 14 s (1,120 k-points) and 27 s (2,160 k-points) on 16 vCPUs (AMD EPYC).", "r²SCAN single point (8 atoms, 512 k-points): 12 s on 16 vCPUs (AMD EPYC).", "Together these used 14 vCPU-minutes."]}}